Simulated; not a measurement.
{"material": "amorphous SiO₂/largely crystalline HfO₂ with an oxide layer of 75% Ge and 25% Pm", "family": "dipole layers between amorphous silica and largely crystalline hafnia", "design": {"dopant": "Ge", "codopant": "Pm", "share": 25}, "added_cations_1e14_per_cm2": {"Ge": 5.44, "Pm": 1.81}, "method": "Learned potentials made this structure. NEP89 quenched the two films, and PET-MAD relaxed them, and then, with every mass set to 25 u, melted the middle of the stack at 5000 K, held it at 3200 K for 4.5 ps, cooled it to 1400 K in 9 ps and then to 100 K, and relaxed it. r²SCAN in our DFT code at 500 eV (PAW, Γ point, dipole correction) then relaxed it for up to 12 steps, towards 0.12 eV/Å. Atoms tagged 0 stayed where the potentials put them, and those tagged 2 moved as one body. The undoped stacks' and crystalline oxides' values were calculated beforehand in our DFT code, with the same PAW files. A threshold shift is the vacuum step of a blank, which is the same stack with a layer of HfO₂, less this stack's. The learned potential is poor for open 4f shells, so it melted La in place of Pm, and only the DFT relaxation tells the two apart. There Pm is trivalent, with its 4f electrons held in the core, so their levels are left out of the gap.", "check_against_measurements": "This method missed its check: for six elements, differences between mean shifts were 0.32 V off, where 0.25 was allowed and predicting no change gives 0.44. That supports a large change's direction, and not its size. The other quantities are unchecked. No measured shift was compared for Ge. No measured shift was compared for Pm.", "limits": "There is no silicon channel, gate metal or fixed charge, and the layer was put at the interface by hand. The potentials have no explicit long-range electrostatics. PET-MAD's energies favour large dipoles more than r²SCAN's do, so it probably exaggerates differences between layers. The slab's free faces can set its gap. The melt's height is fixed by an assumed volume for each oxide, which the added thickness mostly repeats.", "note": "This is one small glass. Its step scatters from glass to glass by 0.6 to 1.2 V, depending on the layer, so only the mean of many is a prediction. A state's shares are as our DFT code divides it among the atoms, and another division would give other shares.", "caution": "Some of these results are doubtful; see the notes after them.", "zero_of_the_shifts": "The blank only adds HfO₂ to HfO₂, which should shift nothing, yet its vacuum step lies 0.26 ± 0.05 V from that of the stack with no layer, for an unknown cause. So the zero of these shifts is unsure by about that much, and those from the blank were mostly more negative than the measured ones. This layer's mean shift is negative from the blank and positive from the stack with no layer, so the calculation doesn't show which way it moves a threshold.", "threshold_shift_of_all_cells_V": {"mean": -0.128, "standard_error": 0.075, "cells": 126, "mean_from_the_stack_with_no_layer": 0.147}, "r2SCAN": {"vacuum_step_hafnia_less_silica_eV": -1.297, "slab_gap_eV": 3.953, "highest_filled_state_shares": {"Si": 0.0, "O": 0.93, "Hf": 0.06, "Pm": 0.0, "Ge": 0.0}, "lowest_empty_state_shares": {"Si": 0.02, "O": 0.6, "Hf": 0.12, "Pm": 0.04, "Ge": 0.22}, "threshold_shift_V": -0.304, "largest_force_left_eV_per_angstrom": 0.296, "dopants": {"Ge": {"effective_coordination_number": 4.31, "oxygen_bond_angstrom": 1.801, "share_of_its_oxygens_on_Si": 0.17, "share_of_its_oxygens_on_Hf": 0.57}, "Pm": {"effective_coordination_number": 5.35, "oxygen_bond_angstrom": 2.365, "share_of_its_oxygens_on_Si": 0.4, "share_of_its_oxygens_on_Hf": 0.1}}, "Si_O_Si_bridges": 45, "oxygens_on_one_Si": 6, "O_O_bonds": 0}, "structure_from_the_learned_potentials": {"cell_angstrom": [10.5, 10.5, 29.0], "elements": "Si Si Si Si O Si O O O O O O O O Si O Si O O O O Si Si O Si O Si Si O Si O Si O O Si O O Si Si O Si O O O Si O Si O O O O O O O O Si O O O Si O O O O O O Si O O O Si O O O O Hf Hf Hf O O Hf O Hf O Hf O O Hf O O Hf Hf O O Hf Hf O O Hf Hf O O O O Hf O O Hf O Hf O O Hf O O O O O O O Hf O O O O Hf Hf O O O O O Hf Hf O O O O O O O O Hf Hf Pm O O Ge O O Pm O O Ge O O O Ge Ge Ge O O O O O O Ge", "tags": "10110101010010101001100110010000001010010001110011011111001011010101111012222222211112211112212111111122111221212121221211121121221112221212222211111111111111111111111", "positions_angstrom": [[5.691, 1.304, 10.84], [0.029, 0.477, 6.164], [3.098, 4.571, 11.937], [1.451, 0.959, 9.853], [0.359, 4.674, 5.524], [7.977, 3.416, 11.405], [9.82, 3.483, 7.547], [6.92, 2.144, 11.662], [0.684, 6.24, 7.734], [7.296, 7.878, 11.622], [0.181, 1.954, 5.512], [3.672, 9.9, 7.816], [0.08, 7.272, 10.047], [10.15, 7.222, 5.535], [4.516, 3.921, 9.446], [7.643, 7.976, 5.613], [10.365, 5.995, 9.092], [6.54, 6.491, 7.411], [8.519, 3.264, 5.244], [5.716, 0.169, 9.607], [3.346, 6.176, 12.191], [5.299, 6.483, 8.423], [2.772, 0.63, 7.214], [4.121, 3.724, 12.816], [8.255, 9.201, 11.349], [7.267, 3.893, 7.466], [9.726, 9.904, 8.685], [2.641, 7.398, 13.004], [4.418, 3.445, 7.915], [9.18, 8.419, 6.04], [9.658, 9.838, 5.364], [4.358, 3.107, 6.345], [4.987, 6.878, 5.333], [2.139, 1.494, 8.442], [0.427, 3.614, 11.086], [1.559, 10.446, 6.372], [2.698, 7.108, 14.58], [0.732, 6.16, 6.104], [6.57, 6.749, 5.823], [5.352, 8.046, 8.891], [3.713, 6.039, 5.995], [9.44, 8.628, 7.659], [3.912, 6.239, 7.599], [5.063, 2.603, 10.161], [4.656, 9.482, 9.087], [3.163, 8.952, 12.778], [8.556, 4.02, 8.421], [9.779, 0.637, 7.608], [7.273, 4.648, 12.225], [9.296, 6.136, 12.003], [2.232, 6.563, 5.602], [0.566, 2.193, 10.354], [5.438, 5.286, 9.505], [9.723, 8.834, 11.908], [8.18, 3.305, 9.804], [10.311, 7.356, 11.657], [7.074, 5.351, 5.173], [8.817, 5.601, 8.744], [9.541, 3.399, 11.952], [9.993, 3.36, 5.935], [0.409, 4.714, 9.927], [2.316, 0.622, 11.194], [3.708, 4.437, 5.647], [0.615, 10.107, 9.498], [3.584, 1.677, 6.256], [1.515, 4.068, 12.23], [7.146, 3.866, 5.841], [3.201, 4.304, 10.313], [3.677, 9.184, 10.325], [8.522, 9.758, 9.811], [3.473, 10.071, 11.645], [5.812, 2.971, 5.611], [2.848, 3.305, 18.007], [0.716, 6.639, 23.774], [7.72, 6.639, 23.767], [4.219, 0.02, 22.297], [5.969, 2.685, 23.397], [7.719, 0.022, 22.298], [5.969, 4.155, 22.004], [9.471, 6.684, 21.812], [9.468, 2.684, 23.404], [7.508, 7.135, 16.468], [5.595, 6.442, 15.881], [0.751, 2.761, 19.278], [8.927, 8.501, 15.63], [5.97, 6.683, 21.811], [9.47, 4.156, 22.013], [2.423, 6.433, 19.642], [10.175, 2.881, 16.699], [4.21, 5.395, 20.185], [7.737, 9.781, 18.47], [7.72, 5.27, 22.294], [7.715, 3.832, 23.824], [7.375, 9.795, 16.475], [0.719, 5.272, 22.3], [6.222, 1.956, 19.803], [4.427, 2.704, 19.875], [7.665, 0.345, 20.216], [9.649, 6.634, 19.677], [2.692, 1.781, 19.684], [9.169, 8.418, 18.683], [4.45, 4.79, 15.725], [2.466, 1.436, 21.815], [2.468, 9.408, 22.013], [9.562, 1.808, 19.736], [0.721, 0.242, 20.2], [3.982, 7.752, 19.588], [0.717, 0.022, 22.3], [5.971, 1.432, 21.814], [5.783, 6.584, 19.662], [2.465, 6.686, 21.816], [0.699, 5.418, 20.222], [4.219, 5.271, 22.296], [2.089, 2.989, 15.681], [4.221, 6.637, 23.77], [2.415, 9.014, 17.84], [9.468, 9.407, 22.008], [4.22, 3.83, 23.823], [9.476, 0.472, 18.237], [5.97, 9.404, 22.007], [0.574, 9.573, 18.527], [7.906, 2.944, 19.615], [7.705, 5.99, 20.154], [0.718, 1.39, 23.775], [6.373, 0.863, 14.562], [4.349, 9.336, 18.382], [2.469, 2.684, 23.4], [3.988, 0.141, 19.915], [7.717, 9.081, 23.825], [0.716, 9.082, 23.825], [0.891, 7.889, 19.651], [2.124, 6.102, 17.684], [2.236, 7.563, 16.45], [2.468, 7.935, 23.401], [4.22, 9.079, 23.824], [0.719, 3.832, 23.827], [8.422, 2.31, 13.971], [7.719, 1.39, 23.774], [6.231, 8.498, 18.91], [4.218, 1.388, 23.769], [2.469, 4.157, 22.011], [9.468, 1.435, 21.818], [5.969, 7.933, 23.397], [9.468, 7.934, 23.398], [9.928, 3.768, 14.708], [7.825, 4.491, 15.728], [1.816, 0.936, 17.879], [5.877, 0.625, 16.266], [4.486, 10.185, 16.545], [5.08, 2.349, 16.112], [5.986, 3.489, 14.014], [9.393, 5.565, 17.976], [6.213, 5.545, 17.84], [1.238, 2.557, 17.352], [4.767, 0.544, 11.965], [4.346, 7.626, 16.743], [1.108, 7.278, 12.563], [3.667, 3.367, 16.407], [7.899, 5.493, 17.162], [7.99, 0.623, 13.831], [6.266, 0.876, 18.074], [0.278, 8.387, 16.457], [8.737, 7.26, 14.154], [7.654, 10.391, 12.263], [9.192, 10.139, 14.562], [6.244, 6.318, 13.937], [7.697, 6.565, 12.823]]}, "structure_after_r2SCAN": {"cell_angstrom": [10.5, 10.5, 29.0], "elements": "Si Si Si Si O Si O O O O O O O O Si O Si O O O O Si Si O Si O Si Si O Si O Si O O Si O O Si Si O Si O O O Si O Si O O O O O O O O Si O O O Si O O O O O O Si O O O Si O O O O Hf Hf Hf O O Hf O Hf O Hf O O Hf O O Hf Hf O O Hf Hf O O Hf Hf O O O O Hf O O Hf O Hf O O Hf O O O O O O O Hf O O O O Hf Hf O O O O O Hf Hf O O O O O O O O Hf Hf Pm O O Ge O O Pm O O Ge O O O Ge Ge Ge O O O O O O Ge", "tags": "10110101010010101001100110010000001010010001110011011111001011010101111012222222211112211112212111111122111221212121221211121121221112221212222211111111111111111111111", "positions_angstrom": [[5.653, 1.276, 10.775], [0.029, 0.477, 6.164], [3.016, 4.577, 11.79], [1.418, 0.946, 9.821], [0.359, 4.674, 5.524], [7.939, 3.332, 11.392], [9.82, 3.483, 7.547], [6.891, 2.063, 11.576], [0.684, 6.24, 7.734], [7.296, 7.745, 11.497], [0.181, 1.954, 5.512], [3.672, 9.9, 7.816], [0.185, 7.147, 10.167], [10.15, 7.222, 5.535], [4.506, 3.924, 9.429], [7.643, 7.976, 5.613], [10.38, 5.962, 9.103], [6.54, 6.491, 7.411], [8.519, 3.264, 5.244], [5.704, 0.159, 9.548], [3.21, 6.206, 11.981], [5.299, 6.483, 8.423], [2.772, 0.63, 7.214], [4.048, 3.746, 12.644], [8.218, 9.095, 11.301], [7.267, 3.893, 7.466], [9.726, 9.904, 8.685], [2.654, 7.394, 12.911], [4.418, 3.445, 7.915], [9.18, 8.419, 6.04], [9.658, 9.838, 5.364], [4.358, 3.107, 6.345], [4.987, 6.878, 5.333], [2.139, 1.494, 8.442], [0.368, 3.554, 11.038], [1.559, 10.446, 6.372], [3.103, 7.14, 14.464], [0.732, 6.16, 6.104], [6.57, 6.749, 5.823], [5.356, 8.041, 8.892], [3.713, 6.039, 5.995], [9.44, 8.628, 7.659], [3.912, 6.239, 7.599], [5.015, 2.596, 10.152], [4.65, 9.468, 9.063], [3.059, 8.966, 12.691], [8.556, 4.02, 8.421], [9.779, 0.637, 7.608], [7.241, 4.548, 12.243], [9.282, 6.034, 12.047], [2.232, 6.563, 5.602], [0.466, 2.12, 10.328], [5.435, 5.284, 9.508], [9.665, 8.733, 11.933], [8.165, 3.293, 9.794], [10.3, 7.258, 11.763], [7.074, 5.351, 5.173], [8.817, 5.601, 8.744], [9.504, 3.341, 11.938], [9.993, 3.36, 5.935], [0.351, 4.602, 9.84], [2.284, 0.647, 11.158], [3.708, 4.437, 5.647], [0.63, 10.065, 9.471], [3.584, 1.677, 6.256], [1.462, 4.072, 12.125], [7.146, 3.866, 5.841], [3.13, 4.312, 10.176], [3.645, 9.183, 10.28], [8.539, 9.728, 9.805], [3.423, 10.084, 11.58], [5.812, 2.971, 5.611], [2.391, 3.323, 17.514], [0.189, 6.75, 23.303], [7.193, 6.75, 23.296], [3.692, 0.131, 21.826], [5.442, 2.796, 22.926], [7.192, 0.133, 21.827], [5.442, 4.266, 21.534], [8.944, 6.795, 21.341], [8.941, 2.795, 22.933], [6.87, 7.087, 16.123], [4.964, 6.492, 15.445], [0.286, 2.843, 18.867], [8.542, 8.344, 15.579], [5.443, 6.794, 21.34], [8.942, 4.267, 21.542], [1.927, 6.756, 19.218], [9.668, 2.948, 16.415], [3.611, 5.54, 19.69], [7.248, 9.856, 18.049], [7.192, 5.381, 21.823], [7.188, 3.943, 23.354], [6.784, 9.731, 16.109], [0.192, 5.383, 21.829], [5.654, 2.004, 19.333], [3.918, 2.853, 19.452], [7.163, 0.452, 19.757], [9.137, 6.704, 19.18], [2.205, 1.899, 19.268], [8.665, 8.435, 17.881], [4.123, 4.675, 15.33], [1.938, 1.547, 21.344], [1.941, 9.519, 21.542], [9.05, 1.907, 19.258], [0.184, 0.358, 19.744], [3.573, 7.978, 19.471], [0.19, 0.133, 21.829], [5.444, 1.543, 21.343], [5.252, 6.624, 19.164], [1.938, 6.798, 21.345], [0.214, 5.584, 19.734], [3.692, 5.382, 21.825], [1.534, 3.055, 15.221], [3.694, 6.748, 23.299], [2.033, 9.019, 17.704], [8.941, 9.518, 21.537], [3.693, 3.941, 23.352], [8.968, 0.536, 17.793], [5.443, 9.516, 21.536], [0.11, 9.691, 18.052], [7.345, 2.973, 19.052], [7.201, 6.062, 19.687], [0.191, 1.501, 23.304], [6.076, 0.913, 14.278], [4.001, 9.402, 18.114], [1.942, 2.795, 22.929], [3.54, 0.302, 19.55], [7.19, 9.192, 23.354], [0.189, 9.193, 23.354], [0.241, 8.074, 19.282], [1.567, 6.288, 17.256], [1.972, 7.765, 16.146], [1.94, 8.046, 22.93], [3.692, 9.19, 23.353], [0.192, 3.943, 23.356], [8.216, 2.222, 13.812], [7.192, 1.5, 23.303], [5.855, 8.547, 18.638], [3.691, 1.499, 23.298], [1.942, 4.268, 21.54], [8.941, 1.546, 21.347], [5.442, 8.044, 22.926], [8.941, 8.044, 22.927], [9.51, 3.882, 14.443], [7.405, 4.386, 15.382], [1.333, 0.969, 17.429], [5.293, 0.461, 15.816], [3.948, 9.915, 16.047], [4.472, 2.168, 15.626], [5.807, 3.38, 13.903], [8.885, 5.67, 17.456], [5.701, 5.371, 17.485], [0.755, 2.612, 16.95], [4.722, 0.525, 11.893], [4.007, 7.478, 16.893], [1.046, 7.25, 12.81], [3.161, 3.32, 15.896], [7.32, 5.446, 16.773], [7.748, 0.554, 13.715], [5.553, 0.74, 17.677], [0.055, 8.515, 16.091], [8.578, 6.975, 14.178], [7.504, 10.263, 12.158], [8.813, 9.969, 14.505], [5.972, 6.317, 13.641], [7.558, 6.439, 12.744]]}, "notes_on_the_results": {"known_limit": "Where our DFT code holds a lanthanide's 4f shell in the core, it uses pslibrary's PAW files with an added f projector. That projector was set by agreement with VASP, so a repeat in VASP isn't wholly independent. "}, "run_times": ["melt and quench of 2 cells with the learned potential PET-MAD, 64 runs (167 atoms): 2,065 to 4,726 s each on 4 vCPUs (AMD EPYC, Intel Xeon).", "r²SCAN relaxation in our DFT code, 127 runs (167 atoms): 105 to 1,175 s each on 16 vCPUs (AMD EPYC, Intel Xeon).", "HSE06 single point in our DFT code, 4 runs (167 atoms): 451 to 855 s each on 16 vCPUs (AMD EPYC)."]}